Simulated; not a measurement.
{"material": "amorphous SiO₂/largely crystalline HfO₂ with an oxide layer of 75% Nb and 25% Sc", "family": "dipole layers between amorphous silica and largely crystalline hafnia", "design": {"dopant": "Sc", "codopant": "Nb", "share": 75}, "added_cations_1e14_per_cm2": {"Nb": 5.44, "Sc": 1.81}, "method": "Learned potentials made this structure. NEP89 quenched the two films, and PET-MAD relaxed them, and then, with every mass set to 25 u, melted the middle of the stack at 5000 K, held it at 3200 K for 4.5 ps, cooled it to 1400 K in 9 ps and then to 100 K, and relaxed it. r²SCAN at 500 eV (PAW, Γ point, dipole correction) then relaxed it for up to 12 steps, towards 0.12 eV/Å. Atoms tagged 0 stayed where the potentials put them, and those tagged 2 moved as one body. The undoped stacks' and crystalline oxides' values were calculated beforehand in the DFT code, with the same PAW files. A threshold shift is the vacuum step of a blank, which is the same stack with a layer of HfO₂, less this stack's.", "check_against_measurements": "This method missed its check: for six elements, differences between mean shifts were 0.32 V off, where 0.25 was allowed and predicting no change gives 0.44. That supports a large change's direction, and not its size. The other quantities are unchecked. No measured shift was compared for Nb. Measured with Sc alone, in other stacks: −0.05 V for a whole film of its oxide, with fixed charge taken out (Adachi et al., ECS Transactions 11(4), 157, 2007).", "limits": "There is no silicon channel, gate metal or fixed charge, and the layer was put at the interface by hand. The potentials have no explicit long-range electrostatics. PET-MAD's energies favour large dipoles more than r²SCAN's do, so it probably exaggerates differences between layers. The slab's free faces can set its gap. The melt's height is fixed by an assumed volume for each oxide, which the added thickness mostly repeats.", "note": "This is one small glass. Its step scatters from glass to glass by 0.6 to 1.2 V, depending on the layer, so only the mean of many is a prediction. A state's shares are as the DFT code divides it among the atoms, and another division would give other shares.", "zero_of_the_shifts": "The blank only adds HfO₂ to HfO₂, which should shift nothing, yet its vacuum step lies 0.26 ± 0.05 V from that of the stack with no layer, for an unknown cause. So the zero of these shifts is unsure by about that much, and those from the blank were mostly more negative than the measured ones. This layer's mean shift is negative from the blank and positive from the stack with no layer, so the calculation doesn't show which way it moves a threshold.", "threshold_shift_of_all_cells_V": {"mean": -0.205, "standard_error": 0.066, "cells": 126, "mean_from_the_stack_with_no_layer": 0.056}, "r2SCAN": {"vacuum_step_hafnia_less_silica_eV": -1.206, "slab_gap_eV": 3.48, "highest_filled_state_shares": {"O": 0.95, "Si": 0.0, "Hf": 0.05, "Nb": 0.0, "Sc": 0.0}, "lowest_empty_state_shares": {"O": 0.32, "Si": 0.01, "Hf": 0.01, "Nb": 0.65, "Sc": 0.01}, "threshold_shift_V": 0.439, "largest_force_left_eV_per_angstrom": 0.042, "dopants": {"Nb": {"effective_coordination_number": 4.75, "oxygen_bond_angstrom": 1.921, "share_of_its_oxygens_on_Si": 0.26, "share_of_its_oxygens_on_Hf": 0.48}, "Sc": {"effective_coordination_number": 4.85, "oxygen_bond_angstrom": 2.075, "share_of_its_oxygens_on_Si": 0.38, "share_of_its_oxygens_on_Hf": 0.5}}, "Si_O_Si_bridges": 44, "oxygens_on_one_Si": 8, "O_O_bonds": 0}, "structure_from_the_learned_potentials": {"cell_angstrom": [10.5, 10.5, 30.0], "elements": "O Si Si O O Si Si O O Si O O O O O O Si Si O O O O O Si O O O O O Si O O Si Si Si O O O O O Si O Si O O Si O Si O O O O O O Si Si Si O Si O Si O O O O O Si Si Si O O O O O Hf O O O O O Hf O Hf O Hf O O O O Hf O O O O O Hf O Hf Hf O Hf O O Hf Hf O O O O Hf O O Hf O O Hf Hf O Hf Hf O Hf Hf O O O Hf O O O O Hf O Hf O O Hf Hf O O O O O O O Nb O Nb O O O Sc O O O O Nb O O Nb Sc Nb O O O O Nb O O O", "tags": "10001001011011011111001100001111101001110010110010011001110010110010011122221221212122121122222112222121121211221221121211111121211221122211111111111111111111111111111111", "positions_angstrom": [[2.534, 3.209, 15.739], [0.858, 0.258, 6.741], [0.683, 7.931, 6.393], [0.767, 7.976, 8.024], [7.073, 5.401, 14.431], [5.648, 7.048, 6.648], [1.409, 3.101, 6.806], [6.545, 6.606, 11.002], [6.904, 7.275, 5.596], [4.253, 9.331, 12.803], [0.004, 9.672, 12.185], [8.52, 2.298, 8.269], [10.232, 3.736, 9.943], [2.627, 2.374, 13.194], [2.857, 6.079, 8.113], [2.656, 9.748, 12.732], [5.017, 6.508, 11.526], [9.473, 3.718, 11.365], [8.905, 7.703, 11.355], [2.045, 8.246, 9.962], [10.346, 3.455, 6.548], [1.143, 9.414, 5.859], [4.823, 8.036, 17.208], [9.282, 9.266, 11.224], [4.306, 6.373, 5.992], [8.108, 4.556, 7.047], [7.948, 8.412, 7.68], [8.141, 2.042, 5.796], [7.952, 10.166, 11.475], [7.558, 2.526, 9.612], [1.299, 7.54, 13.115], [1.95, 4.976, 13.17], [5.511, 5.202, 14.16], [8.178, 8.204, 6.06], [6.47, 10.468, 10.853], [1.36, 10.481, 8.264], [1.685, 6.778, 5.866], [2.153, 3.349, 10.949], [6.277, 9.356, 9.674], [5.042, 5.304, 12.597], [8.206, 0.493, 6.349], [6.148, 6.028, 7.796], [1.32, 6.198, 14.038], [6.993, 0.261, 7.444], [8.115, 10.213, 14.931], [1.176, 9.166, 13.165], [1.627, 2.932, 8.393], [8.802, 3.104, 6.872], [9.979, 9.524, 9.777], [5.395, 8.51, 7.377], [6.852, 3.969, 9.298], [8.344, 2.614, 11.05], [3.905, 6.316, 10.378], [9.749, 0.4, 6.863], [2.838, 5.842, 6.519], [1.31, 3.922, 9.69], [8.137, 6.376, 10.863], [4.565, 7.882, 12.218], [6.639, 9.308, 8.113], [1.596, 1.596, 6.173], [1.696, 3.516, 12.495], [2.412, 4.269, 6.234], [3.292, 3.884, 19.538], [6.474, 1.379, 10.027], [9.667, 7.594, 5.87], [8.064, 9.692, 5.354], [2.529, 6.67, 9.593], [0.899, 9.18, 9.114], [7.376, 5.182, 8.364], [8.382, 6.064, 9.285], [0.048, 3.316, 12.537], [1.395, 5.549, 9.927], [4.621, 6.539, 22.834], [4.29, 8.288, 24.645], [3.142, 10.039, 24.219], [7.099, 4.789, 24.599], [1.135, 7.254, 18.692], [9.544, 8.292, 24.642], [7.142, 10.042, 22.639], [8.562, 4.672, 20.633], [0.478, 1.289, 23.113], [1.253, 4.952, 17.713], [5.735, 4.788, 23.121], [8.553, 8.307, 20.857], [3.145, 3.038, 24.217], [1.847, 4.794, 24.595], [0.703, 2.811, 18.924], [7.148, 6.533, 22.637], [9.17, 6.561, 19.188], [7.431, 10.028, 20.557], [4.618, 3.039, 22.826], [4.616, 10.042, 22.835], [9.869, 6.542, 22.829], [1.846, 1.289, 24.585], [9.543, 4.794, 24.646], [2.182, 10.143, 20.533], [5.906, 3.051, 19.072], [8.398, 6.539, 24.222], [5.733, 1.291, 23.124], [9.541, 1.285, 24.641], [8.396, 3.04, 24.227], [2.15, 6.625, 15.401], [1.893, 3.043, 22.633], [1.912, 2.878, 20.572], [5.056, 4.936, 19.143], [7.148, 3.04, 22.641], [3.276, 8.432, 20.738], [9.869, 3.043, 22.837], [0.755, 1.222, 21.031], [9.72, 1.265, 18.797], [9.862, 10.039, 22.824], [7.102, 8.289, 24.591], [9.878, 4.595, 18.938], [1.893, 10.036, 22.632], [1.897, 6.539, 22.633], [7.373, 3.001, 20.49], [7.57, 6.526, 20.563], [4.287, 1.294, 24.645], [4.816, 8.242, 19.336], [3.145, 6.538, 24.22], [8.716, 0.879, 16.994], [4.924, 1.202, 19.09], [2.018, 6.735, 20.424], [3.726, 6.432, 19.448], [0.942, 4.867, 20.763], [3.192, 0.711, 15.62], [0.484, 4.793, 23.118], [4.222, 4.691, 17.275], [1.849, 8.291, 24.589], [6.278, 6.584, 19.0], [0.735, 8.349, 20.98], [8.396, 10.038, 24.221], [7.099, 1.293, 24.6], [10.001, 8.386, 19.317], [6.024, 8.235, 21.004], [4.289, 4.785, 24.64], [0.482, 8.293, 23.114], [5.731, 8.29, 23.121], [6.018, 9.963, 19.124], [6.02, 1.273, 20.951], [6.001, 4.817, 20.996], [8.644, 3.028, 18.717], [8.548, 1.32, 20.548], [0.927, 10.183, 18.925], [5.545, 1.315, 14.456], [7.038, 1.264, 15.716], [3.323, 1.337, 20.551], [2.326, 0.113, 17.219], [5.253, 10.34, 11.953], [8.799, 9.937, 19.007], [10.387, 5.838, 14.704], [8.683, 4.698, 15.238], [0.558, 9.654, 14.591], [4.492, 9.14, 14.421], [4.88, 3.8, 14.655], [9.842, 8.441, 16.917], [3.879, 7.859, 15.704], [3.534, 9.98, 18.746], [5.913, 1.264, 17.151], [9.706, 10.026, 15.93], [0.45, 6.567, 16.755], [2.68, 3.74, 17.519], [7.876, 2.846, 15.338], [0.593, 0.754, 16.74], [4.741, 6.411, 14.921], [2.379, 8.878, 16.551], [3.831, 2.216, 14.641], [8.767, 5.138, 11.732], [9.348, 5.204, 17.025], [3.184, 1.831, 17.934]]}, "structure_after_r2SCAN": {"cell_angstrom": [10.5, 10.5, 30.0], "elements": "O Si Si O O Si Si O O Si O O O O O O Si Si O O O O O Si O O O O O Si O O Si Si Si O O O O O Si O Si O O Si O Si O O O O O O Si Si Si O Si O Si O O O O O Si Si Si O O O O O Hf O O O O O Hf O Hf O Hf O O O O Hf O O O O O Hf O Hf Hf O Hf O O Hf Hf O O O O Hf O O Hf O O Hf Hf O Hf Hf O Hf Hf O O O Hf O O O O Hf O Hf O O Hf Hf O O O O O O O Nb O Nb O O O Sc O O O O Nb O O Nb Sc Nb O O O O Nb O O O", "tags": "10001001011011011111001100001111101001110010110010011001110010110010011122221221212122121122222112222121121211221221121211111121211221122211111111111111111111111111111111", "positions_angstrom": [[2.739, 3.362, 15.823], [0.858, 0.258, 6.741], [0.683, 7.931, 6.393], [0.767, 7.976, 8.024], [7.209, 5.538, 14.42], [5.648, 7.048, 6.648], [1.409, 3.101, 6.806], [6.575, 6.677, 10.98], [6.904, 7.275, 5.596], [4.294, 9.402, 12.814], [0.028, 9.699, 12.209], [8.52, 2.298, 8.269], [10.268, 3.751, 9.955], [2.706, 2.49, 13.266], [2.857, 6.079, 8.113], [2.704, 9.825, 12.72], [5.057, 6.581, 11.533], [9.514, 3.75, 11.38], [8.958, 7.711, 11.349], [2.05, 8.252, 9.955], [10.346, 3.455, 6.548], [1.143, 9.414, 5.859], [4.947, 8.164, 17.268], [9.317, 9.277, 11.241], [4.306, 6.373, 5.992], [8.108, 4.556, 7.047], [7.948, 8.412, 7.68], [8.141, 2.042, 5.796], [7.98, 10.165, 11.481], [7.588, 2.545, 9.628], [1.373, 7.622, 13.132], [2.008, 5.06, 13.191], [5.641, 5.33, 14.179], [8.178, 8.204, 6.06], [6.505, 10.486, 10.856], [1.36, 10.481, 8.264], [1.685, 6.778, 5.866], [2.198, 3.379, 10.97], [6.294, 9.377, 9.676], [5.123, 5.399, 12.626], [8.206, 0.493, 6.349], [6.148, 6.028, 7.796], [1.428, 6.3, 14.071], [6.993, 0.261, 7.444], [8.27, 10.381, 15.037], [1.234, 9.245, 13.178], [1.627, 2.932, 8.393], [8.802, 3.104, 6.872], [9.994, 9.543, 9.79], [5.395, 8.51, 7.377], [6.852, 3.969, 9.298], [8.384, 2.642, 11.061], [3.936, 6.361, 10.392], [9.749, 0.4, 6.863], [2.838, 5.842, 6.519], [1.345, 3.926, 9.702], [8.162, 6.4, 10.852], [4.599, 7.949, 12.233], [6.639, 9.308, 8.113], [1.596, 1.596, 6.173], [1.761, 3.589, 12.522], [2.412, 4.269, 6.234], [3.527, 4.051, 19.612], [6.516, 1.395, 10.04], [9.667, 7.594, 5.87], [8.064, 9.692, 5.354], [2.552, 6.681, 9.599], [0.899, 9.18, 9.114], [7.376, 5.182, 8.364], [8.392, 6.063, 9.276], [0.108, 3.377, 12.551], [1.43, 5.555, 9.943], [4.879, 6.755, 22.925], [4.549, 8.504, 24.736], [3.4, 10.255, 24.31], [7.358, 5.005, 24.69], [1.339, 7.426, 18.777], [9.802, 8.508, 24.734], [7.4, 10.258, 22.731], [8.798, 4.878, 20.719], [0.737, 1.505, 23.204], [1.456, 5.138, 17.759], [5.993, 5.004, 23.212], [8.786, 8.523, 20.941], [3.403, 3.254, 24.308], [2.106, 5.01, 24.686], [0.948, 3.007, 18.99], [7.406, 6.749, 22.729], [9.376, 6.771, 19.28], [7.654, 10.238, 20.64], [4.876, 3.255, 22.917], [4.875, 10.258, 22.926], [10.128, 6.758, 22.921], [2.104, 1.505, 24.676], [9.801, 5.01, 24.737], [2.408, 10.346, 20.618], [6.14, 3.242, 19.146], [8.656, 6.755, 24.314], [5.992, 1.507, 23.215], [9.799, 1.501, 24.732], [8.655, 3.256, 24.319], [2.292, 6.765, 15.408], [2.151, 3.259, 22.724], [2.133, 3.08, 20.659], [5.276, 5.121, 19.217], [7.407, 3.255, 22.732], [3.508, 8.638, 20.811], [10.127, 3.259, 22.928], [0.999, 1.428, 21.122], [9.933, 1.467, 18.84], [10.121, 10.255, 22.915], [7.36, 8.505, 24.682], [10.096, 4.809, 19.023], [2.151, 10.252, 22.723], [2.156, 6.754, 22.724], [7.609, 3.205, 20.575], [7.788, 6.737, 20.648], [4.546, 1.509, 24.736], [5.034, 8.424, 19.415], [3.403, 6.754, 24.312], [8.906, 1.088, 17.048], [5.141, 1.407, 19.164], [2.236, 6.945, 20.519], [3.952, 6.601, 19.589], [1.182, 5.072, 20.849], [3.377, 0.861, 15.695], [0.742, 5.009, 23.209], [4.426, 4.862, 17.356], [2.108, 8.507, 24.681], [6.489, 6.782, 19.078], [0.97, 8.567, 21.062], [8.655, 10.254, 24.312], [7.357, 1.509, 24.691], [10.215, 8.592, 19.402], [6.26, 8.434, 21.084], [4.548, 5.001, 24.731], [0.741, 8.508, 23.206], [5.989, 8.506, 23.212], [6.216, 10.162, 19.217], [6.256, 1.485, 21.035], [6.237, 5.02, 21.073], [8.88, 3.236, 18.804], [8.782, 1.525, 20.619], [1.149, 10.384, 19.007], [5.705, 1.463, 14.52], [7.208, 1.441, 15.774], [3.548, 1.535, 20.613], [2.526, 0.258, 17.303], [5.301, 10.396, 11.964], [9.009, 10.148, 19.079], [10.515, 5.96, 14.778], [8.797, 4.897, 15.344], [0.673, 9.774, 14.611], [4.546, 9.247, 14.431], [5.034, 3.928, 14.695], [10.032, 8.625, 17.01], [4.014, 7.974, 15.752], [3.739, 10.155, 18.804], [6.092, 1.435, 17.216], [9.885, 10.194, 16.004], [0.633, 6.755, 16.82], [2.877, 3.91, 17.601], [8.033, 3.04, 15.413], [0.771, 0.892, 16.812], [4.897, 6.544, 14.96], [2.53, 9.033, 16.602], [3.975, 2.352, 14.681], [8.783, 5.161, 11.722], [9.524, 5.418, 17.122], [3.389, 1.999, 17.995]]}, "run_times": ["melt and quench of 2 cells with the learned potential PET-MAD, 64 runs (170 atoms): 2,147 to 6,907 s each on 4 vCPUs (AMD EPYC, Intel Xeon).", "r²SCAN relaxation, 126 runs (170 atoms): 148 to 974 s each on 16 vCPUs (AMD EPYC, Intel Xeon).", "HSE06 single point, 4 runs (170 atoms): 543 to 800 s each on 16 vCPUs (AMD EPYC, Intel Xeon)."]}